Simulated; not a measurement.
{"step": "Mo(NH3)Cl4* → Mo(NH2)Cl4* + H*", "face": "β-Mo₂N(001)", "about": "Part of a network of reactions for the thermal atomic layer deposition of Mo2N on itself. The slab was cut from the crystal at rev-vdW-DF2's lattice (a = 4.244, c = 7.987 Å), and is 10.3 Å thick, with its lowest 67% of atoms held and Mo and N outermost. In rev-vdW-DF2 it had the lowest surface energy of 12 endings with the film's own formula, of 8 low-index faces that aren't polar, each in its smallest cell. In rev-vdW-DF2's tests of this slab with Cl, CO and an adatom, a finer k-mesh than the energies' moved an energy of adsorption by up to 0.03 eV (1.3%), a wider cell (where the site was the same) by 0.01 eV (0.4%), and more held layers by 0.01 eV (0.6%), where the percentages are of those energies' mean size. In rev-vdW-DF2 3.5% of the bulk crystal's phonon modes are imaginary, down to 125i cm⁻¹, so it may distort, though this slab didn't. By that functional's static energies this ending would take up more N wherever the film is stable, so a lone fragment here binds to a face that would probably be partly covered. Vibrations are taken on a rigid slab, so by the reduced mass the stretch of a bond to one of its N, other than H's, can be a quarter or more too low. The film is taken to be this form of the crystal, though it may grow in another, or be amorphous.", "method": "Plane-wave PAW DFT in our DFT code. rev-vdW-DF2 made the structures and vibrations, from starts that learned potentials proposed, and r²SCAN+rVV10, optB88-vdW and RPBE are single points on those structures. optB88-vdW is close kin to rev-vdW-DF2, so their agreement shows little, and RPBE has no dispersion, so it binds large fragments too weakly. A star marks what is adsorbed. Each fragment is alone in its cell on a clean face, where a film that grows is crowded and rough. Energies are electronic, with no zero-point energy unless they say so. The slab is Mo72N36, with its lowest 72 atoms held, in a cell of 1.08 nm² by 27.5 Å, with a dipole correction. Its k-mesh is 2×2 shifted for structures and 3×3 shifted for energies, which are extrapolated from a Gaussian smearing of 0.2 eV. Each energy had a search for lower electronic states. rev-vdW-DF2's also tested for a magnet, and the other methods have spin only where it found one. Wavenumbers are with the slab held still, so by the reduced mass the stretch of a bond to one of its atoms is too low, by up to about half where that atom is much the lighter. Reactants and products are each at their lowest found, and apart, from runs that aren't among those timed here. Atoms count as bonded within 1.22 times the sum of their covalent radii plus 0.1 Å, and hollows of different stacking aren't told apart.", "search": "The learned potential PET-MAD began 18 scans and 40 guesses with the bonds half made, and refined the lowest, which it also tried at 24 other places. Another learned potential climbed from 32 copies of the lowest tops. DFT tried 2 of the lowest paths, and a lower one may exist. Moves between sites and conformers are taken to be faster than the step. One calculator jumped between all these structures, which is the likely cause of any warning on its trajectory's energy.", "known_errors": ["Against 15 barriers of small molecules on Ru, Rh, Ir and NiAl, derived from measurements (three are those of functionals that match molecular beams, one of them RPBE), the mean absolute error was 0.41 eV (46% of the mean size) in rev-vdW-DF2, 0.50 (55%) in r²SCAN+rVV10, 0.35 (39%) in optB88-vdW and 0.16 (18%) in RPBE. On average rev-vdW-DF2 put the 7 from the gas 0.56 eV (77%) too low, the 5 splittings on the surface 0.29 eV (31%) too low and the 3 recombinations 0.28 eV (22%) too high. In rev-vdW-DF2, 29 differences between them of over 0.2 eV (0.87 on average) were 58% off, and 86% had the right sign. So rev-vdW-DF2 missed our pass mark (0.2 eV and 25%, with differences under 50% off and 85% right in sign). RPBE met it. Trends between faces are barely tested. No measured case had a halogen, a precursor or a large ligand, or was on Mo or a silicide.", "In all 26 whole reactions that were checked against tabulated enthalpies (of metal halides, carbonyls and RuO₄), all four methods put the way from the gaseous precursor to the film too far uphill, by a mean 1.6 to 1.9 eV a molecule (47% to 57% of the mean size). Their spread doesn't show this error, and how it's shared among the steps is unknown.", "A random 162 steps were searched again on PET-MAD alone, about three times as hard and from another seed. In rev-vdW-DF2 its top was over 0.1 eV lower (about 14% of a typical barrier) in 24, and that much higher in 11. Only 10 of the lower ones were converged saddles that lead to the products, and those were at most 0.5 eV lower.", "As a test of the program alone, VASP made r²SCAN+rVV10 single points on the same structures for 1099 steps of smaller fragments without spin. Its barriers differed from our DFT code's by a mean 0.004 eV (0.6% of their mean size), and by at most 0.03."], "outcome": "The top is a saddle that was converged on DFT's forces, with a negative curvature along its mode. DFT relaxations from its two sides gave the structures before and after it. Those could stop at 0.05 eV/Å, so either may be a shelf and no true minimum.", "top_above_the_reactants_eV": {"rev-vdW-DF2": 1.28, "r²SCAN+rVV10": 1.39, "optB88-vdW": 1.32, "RPBE": 1.34, "range": "0.11 eV, 8% of their mean size (0.11 eV without RPBE)"}, "reaction_energy_eV": {"rev-vdW-DF2": -0.18, "r²SCAN+rVV10": -0.13, "optB88-vdW": -0.13, "RPBE": -0.08, "range": "0.10 eV, 77% of their mean size (0.05 eV without RPBE)", "signs": "agree"}, "rates": {"about": "By transition-state theory, at kT/h over the highest in free energy of the top and the two sides, with no tunnelling, diffusion or count of equivalent paths. Where two fragments meet, a constant is per site, and is to be multiplied by both coverages. The adsorbate's atoms vibrate harmonically on a rigid slab, with imaginary modes and those under 50 cm⁻¹ raised to that, which understates the entropy of what is loosely bound.", "°C": [200, 300, 400], "forward": {"rev-vdW-DF2_zero_point_change_to_the_top_eV": -0.18, "rev-vdW-DF2_prefactor_over_the_top_at_300_°C_per_s": "1.2e+12", "log10_rate_constant_per_s": {"rev-vdW-DF2": [0.4, 2.4, 3.9], "r²SCAN+rVV10": [-0.9, 1.4, 3.0], "optB88-vdW": [-0.1, 2.0, 3.5], "RPBE": [-0.4, 1.8, 3.4], "range": [1.3, 1.0, 0.9], "range_without_RPBE": [1.3, 1.0, 0.9]}}, "backward": {"rev-vdW-DF2_zero_point_change_to_the_top_eV": 0.01, "rev-vdW-DF2_prefactor_over_the_top_at_300_°C_per_s": "1.2e+13", "log10_rate_constant_per_s": {"rev-vdW-DF2": [-2.7, 0.1, 2.1], "r²SCAN+rVV10": [-3.3, -0.4, 1.6], "optB88-vdW": [-2.6, 0.2, 2.1], "RPBE": [-2.3, 0.4, 2.3], "range": [1.0, 0.8, 0.7], "range_without_RPBE": [0.7, 0.6, 0.5]}}}, "in_rev-vdW-DF2": {"apart": {"Mo(NH3)Cl4*": "Mo to 4 Mo; Cl to 1 Mo (×4)", "Mo(NH2)Cl4*": "Mo to 4 Mo; Cl to 1 Mo (×3); N to 1 Mo", "H*": "H to 4 Mo"}, "along_the_path": {"before": {"eV_against_the_top_on_the_structures_mesh": -0.29, "parting_N6–H9_Å": 1.04, "bonded": "Mo to 4 Mo; Cl to 1 Mo (×3)"}, "top": {"eV_against_the_top_on_the_structures_mesh": 0.0, "parting_N6–H9_Å": 1.34, "bonded": "Mo to 4 Mo; Cl to 1 Mo (×3); N to 1 Mo; H to 1 Mo"}, "after": {"eV_against_the_top_on_the_structures_mesh": -1.39, "parting_N6–H9_Å": 2.88, "bonded": "Mo to 4 Mo; Cl to 1 Mo (×3); N to 1 Mo; H to 4 Mo"}}, "at_the_top": {"bonds_to_the_slab_Å": {"Mo1–Mo(s)": [2.88, 2.92, 2.92, 3.04], "Cl2–Mo(s)": [2.44], "Cl3–Mo(s)": [2.43], "Cl4–Mo(s)": [2.43], "N6–Mo(s)": [2.25], "H9–Mo(s)": [1.9]}, "own_bonds_Å": {"Mo1–Cl2": 2.44, "Mo1–Cl3": 2.44, "Mo1–Cl4": 2.45, "Mo1–Cl5": 2.41, "Mo1–N6": 2.19, "N6–H7": 1.03, "N6–H8": 1.03, "N6–H9": 1.34}, "bader_charge_e": -1.19, "bader_charges_e": {"Mo1": 1.22, "Cl2": -0.54, "Cl3": -0.54, "Cl4": -0.55, "Cl5": -0.56, "N6": -1.08, "H7": 0.4, "H8": 0.4, "H9": 0.05}, "work_function_eV": {"clean": 4.15, "with_it": 5.16}, "d_band_centre_of_the_bonded_atoms_when_clean_eV": -0.3, "moment_of_the_cell_μB": 0.86, "largest_move_of_a_slab_atom_Å": 0.14, "wavenumbers_cm-1": "1158i 64 67 95 113 128 147 148 155 167 221 234 249 276 281 297 314 368 419 511 655 933 1112 1428 1514 3306 3384", "structure_Å": "Mo1 0.00 0.00 1.86; Cl2 1.74 1.69 2.17; Cl3 1.70 -1.72 2.20; Cl4 -1.69 1.74 2.19; Cl5 -0.15 -0.15 4.26; N6 -1.60 -1.48 2.03; H7 -1.24 -2.28 2.57; H8 -2.31 -1.01 2.61; H9 -2.47 -2.10 1.22; Mo(s) 1.55 1.52 -0.26; Mo(s) -1.43 -1.41 -0.21; Mo(s) 1.50 -1.43 -0.21; Mo(s) -1.38 1.52 -0.21"}}, "doubts": ["Some of these results are doubtful; see the notes after them."], "notes_on_the_results": {"doubts": ["Mo(NH3)Cl4* has a moment in r²SCAN+rVV10 that differs from rev-vdW-DF2's by over 2 μB, so that energy may include the slab's own magnetism.", "Mo(NH2)Cl4* has a moment in r²SCAN+rVV10 that differs from rev-vdW-DF2's by over 2 μB, so that energy may include the slab's own magnetism.", "The top has a moment in r²SCAN+rVV10 that differs from rev-vdW-DF2's by over 2 μB, so that energy may include the slab's own magnetism."]}, "run_times": ["a search for a fragment's poses with the learned potential PET-MAD (117 atoms): 1,794 s on 16 vCPUs (Intel Xeon).", "a search for a step's saddles with the learned potential PET-MAD (117 atoms): 2,763 s on 16 vCPUs (AMD EPYC).", "rev-vdW-DF2 search for a saddle and its ends in our DFT code, with the learned potential PET-MAD choosing the steps (117 atoms): 2,040 s on 16 vCPUs (AMD EPYC).", "rev-vdW-DF2 relaxation of a slab in our DFT code (108 atoms): 56 s on 16 vCPUs (AMD EPYC).", "rev-vdW-DF2 single point on a slab in our DFT code, with a search for lower electronic states, 2 runs (108 atoms): 31 to 1,487 s each on 16 vCPUs (AMD EPYC, Intel Xeon).", "r²SCAN+rVV10 single point on a slab in our DFT code, with a search for lower electronic states (108 atoms): 227 s on 16 vCPUs (AMD EPYC).", "optB88-vdW single point on a slab in our DFT code, with a search for lower electronic states (108 atoms): 95 s on 16 vCPUs (Intel Xeon).", "RPBE single point on a slab in our DFT code, with a search for lower electronic states (108 atoms): 122 s on 16 vCPUs (Intel Xeon).", "searches for saddles and their ends with a learned potential, and not DFT (117 atoms): 18 s on one shared H100.", "rev-vdW-DF2 single point on a slab in our DFT code, with a search for lower electronic states (117 atoms): 235 s on 32 vCPUs (AMD EPYC).", "r²SCAN+rVV10 single point on a slab in our DFT code, with a search for lower electronic states (117 atoms): 619 s on 32 vCPUs (AMD EPYC).", "optB88-vdW single point on a slab in our DFT code, with a search for lower electronic states (117 atoms): 284 s on 32 vCPUs (AMD EPYC).", "RPBE single point on a slab in our DFT code, with a search for lower electronic states (117 atoms): 255 s on 32 vCPUs (AMD EPYC).", "rev-vdW-DF2 force constants of an adsorbate by finite differences in our DFT code, 2 runs (117 atoms): 881 to 1,251 s each on 16 vCPUs (AMD EPYC)."]}